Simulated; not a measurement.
{"formula": "Y2Pd4Au3", "space_group": "C2/m", "property": "orbital make-up of the electronic states", "method": {"name": "r²SCAN, with Löwdin's projections of the states", "program": "our DFT code", "known_error": "In our tests on 61 crystals, our DFT code and VASP agreed within 0.05 eV on a centre and 1 point on a share nine times in ten, but another choice of orbitals often changes a share by 10 to 60% of itself, and typically moves a centre by 0.1 eV, or by 0.3 for an early metal's d and 0.7 for a metal's p."}, "notes": ["Our DFT code projects the states on free atoms' orbitals, made orthogonal by Löwdin's method, and our own script averages over energy, so counts and shares are approximate.", "A shell's centre is the mean energy of the middle 80% of its filled states, over all its element's atoms, and its marks are the means around their 10% and 90% points. Its count includes its share of the bonds, so a formally empty shell has one too.", "Energies are from the Fermi level, and states are counted down to −12 eV, or −17 for Y 4d. A shell may have gaps between its marks, so its centre is a mean and needn't be a level. Weight in a distant band can pull a mark far out, and the centre too.", "Densities of states are of both spins, and are converged to about 5%, except beside narrow peaks and in dips. Those at the Fermi level are averaged over about 0.1 eV, so beside a steep edge they take in its tail.", "The d shell of Y is wide enough to take in part of the neighbours' states, so its weight in the filled states and at the Fermi level can be too high.", "These states are calculated without spin–orbit coupling, which would split Au 5d."], "caution": "Some of these results are doubtful; see the notes after them.", "values": {"filled_shells": {"Y 4d": {"electrons_per_atom": 1.9, "centre_eV": -3.11, "lower_mark_eV": -5.7, "upper_mark_eV": -0.5}, "Pd 4d": {"electrons_per_atom": 9.4, "centre_eV": -2.73, "lower_mark_eV": -4.8, "upper_mark_eV": -1.5}, "Au 5d": {"electrons_per_atom": 9.7, "centre_eV": -4.58, "lower_mark_eV": -5.8, "upper_mark_eV": -2.2}}, "states_at_the_fermi_level_per_eV_per_atom": 0.34, "mean_states_per_eV_per_atom_in_ranges_from_the_fermi_level": {"−1.5 to 0 eV": 0.46, "−0.3 to 0 eV": 0.3, "0 to 0.3 eV": 0.34, "0 to 1.5 eV": 0.44}, "shares_at_the_fermi_level_percent": {"Y 4d": 32, "Pd 4d": 20, "Au 5d": 6, "the rest": 42}, "states_at_the_fermi_level_per_eV_per_atom_of_its_element": {"Y 4d": 0.48, "Pd 4d": 0.15, "Au 5d": 0.064}}, "structure": {"cell": {"a": 8.602, "b": 4.567, "c": 8.481, "beta": 88.89}, "sites": [["Y", "4i", 0.376, 0, 0.233], ["Pd", "4i", 0.0505, 0, 0.3356], ["Pd", "4i", 0.3148, 0, 0.91], ["Au", "2a", 0, 0, 0], ["Au", "4i", 0.2835, 0, 0.5847]], "relaxed_in": "r²SCAN", "starting_structure": "a calculated one from the Alexandria database"}, "ground_state": {"method": "r²SCAN", "program": "our DFT code", "energy_above_hull_meV_per_atom": 86, "magnetic_order": "none"}, "notes_on_the_results": {"notes": ["Within 1.5 eV of the Fermi level the density of states, per eV and atom and averaged over about 0.1 eV, is highest (1.21) at the lower end of that range. Within 1.5 eV of the Fermi level it is lowest (0.28) at −0.30 eV.", "The rest of the states lies in shells that aren't named, such as most elements' outer s, or in no orbital, as between the atoms. At the Fermi level it is so large that the named shells are a poor description. Most metals' empty p shells aren't projected on, so their neighbours' counts and shares take in part of that weight."]}, "run_times": {"this_property": ["Our DFT code, r²SCAN single point with density of states (9 atoms, 405 k-points, 2,048-point k-mesh for the density of states): 41 s on 16 vCPUs (AMD EPYC)."]}}